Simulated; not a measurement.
{"material": "amorphous SiO₂/largely crystalline HfO₂ with an oxide layer of 50% Ce and 50% Y", "family": "dipole layers between amorphous silica and largely crystalline hafnia", "design": {"dopant": "Y", "codopant": "Ce", "share": 50}, "added_cations_1e14_per_cm2": {"Ce": 3.63, "Y": 3.63}, "method": "Learned potentials made this structure. NEP89 quenched the two films, and PET-MAD relaxed them, and then, with every mass set to 25 u, melted the middle of the stack at 5000 K, held it at 3200 K for 4.5 ps, cooled it to 1400 K in 9 ps and then to 100 K, and relaxed it. r²SCAN at 500 eV (PAW, Γ point, dipole correction) then relaxed it for up to 12 steps, towards 0.12 eV/Å. Atoms tagged 0 stayed where the potentials put them, and those tagged 2 moved as one body. The undoped stacks' and crystalline oxides' values were calculated beforehand in the DFT code, with the same PAW files. A threshold shift is the vacuum step of a blank, which is the same stack with a layer of HfO₂, less this stack's.", "check_against_measurements": "This method missed its check: for six elements, differences between mean shifts were 0.32 V off, where 0.25 was allowed and predicting no change gives 0.44. That supports a large change's direction, and not its size. The other quantities are unchecked. No measured shift was compared for Ce. Measured with Y alone, in other stacks: −0.14 V for 0.1 nm of its oxide, and −0.22 V for 0.7 nm (Zheng et al., IEEE Transactions on Electron Devices, 2022).", "limits": "There is no silicon channel, gate metal or fixed charge, and the layer was put at the interface by hand. The potentials have no explicit long-range electrostatics. PET-MAD's energies favour large dipoles more than r²SCAN's do, so it probably exaggerates differences between layers. The slab's free faces can set its gap. The melt's height is fixed by an assumed volume for each oxide, which the added thickness mostly repeats.", "note": "This is one small glass. Its step scatters from glass to glass by 0.6 to 1.2 V, depending on the layer, so only the mean of many is a prediction. A state's shares are as the DFT code divides it among the atoms, and another division would give other shares.", "zero_of_the_shifts": "The blank only adds HfO₂ to HfO₂, which should shift nothing, yet its vacuum step lies 0.26 ± 0.05 V from that of the stack with no layer, for an unknown cause. So the zero of these shifts is unsure by about that much, and those from the blank were mostly more negative than the measured ones.", "threshold_shift_of_all_cells_V": {"mean": -0.413, "standard_error": 0.062, "cells": 125, "mean_from_the_stack_with_no_layer": -0.145}, "r2SCAN": {"vacuum_step_hafnia_less_silica_eV": -1.95, "slab_gap_eV": 0.845, "highest_filled_state_shares": {"O": 0.94, "Si": 0.04, "Hf": 0.0, "Y": 0.01, "Ce": 0.01}, "lowest_empty_state_shares": {"O": 0.04, "Si": 0.0, "Hf": 0.0, "Y": 0.0, "Ce": 0.95}, "threshold_shift_V": 0.109, "largest_force_left_eV_per_angstrom": 0.102, "dopants": {"Ce": {"effective_coordination_number": 4.63, "oxygen_bond_angstrom": 2.222, "share_of_its_oxygens_on_Si": 0.33, "share_of_its_oxygens_on_Hf": 0.67}, "Y": {"effective_coordination_number": 4.97, "oxygen_bond_angstrom": 2.255, "share_of_its_oxygens_on_Si": 0.68, "share_of_its_oxygens_on_Hf": 0.32}}, "Si_O_Si_bridges": 38, "oxygens_on_one_Si": 20, "O_O_bonds": 0}, "structure_from_the_learned_potentials": {"cell_angstrom": [10.5, 10.5, 30.0], "elements": "O Si O Si O O Si Si O Si O Si O O O O Si O O O O Si Si O O O Si O O O O O Si O O O O Si O O O O Si O O Si Si Si O O O Si O O Si O O O O O O Si Si O O O O O Si Si Si Si O Hf O O Hf O O O Hf Hf O O O Hf O Hf O Hf O O Hf O O O O Hf O O O O O Hf Hf O O Hf Hf O O Hf Hf O Hf O O Hf O O O O O O O O Hf O Hf O Hf O O O O O O Hf O O O Hf Hf Hf O Y Y O O O Y O O O Ce Y O O O O O Ce Ce O Ce O", "tags": "0011100001111100010101111001100101010111011010111111001101100000000000111122222221121211112122221211111121212222222221211112222111221212111121111111111111111111111111", "positions_angstrom": [[10.264, 2.8, 5.715], [2.263, 7.018, 7.259], [6.029, 2.668, 15.553], [6.443, 9.367, 17.741], [3.756, 6.562, 11.107], [3.798, 2.827, 8.504], [10.419, 5.594, 7.754], [8.931, 3.667, 6.223], [3.517, 6.931, 6.256], [6.932, 6.802, 16.222], [4.118, 7.626, 16.736], [3.415, 3.159, 10.078], [4.59, 4.06, 10.764], [4.344, 8.85, 10.148], [2.628, 7.058, 8.839], [5.298, 7.05, 8.08], [6.586, 6.3, 8.672], [5.67, 8.372, 18.832], [7.691, 7.498, 8.737], [8.938, 6.698, 10.982], [1.378, 5.684, 7.076], [4.358, 7.493, 15.134], [4.497, 1.069, 11.878], [9.045, 2.215, 10.041], [3.446, 1.759, 10.87], [4.754, 1.205, 6.562], [3.985, 2.627, 6.9], [7.082, 9.091, 10.667], [3.321, 6.487, 14.459], [5.816, 10.239, 8.533], [1.142, 0.468, 6.345], [3.664, 10.307, 12.443], [9.658, 3.0, 8.785], [5.727, 0.576, 10.947], [2.437, 2.69, 6.351], [2.716, 3.436, 13.174], [10.167, 6.987, 8.531], [5.042, 5.569, 11.176], [2.035, 3.888, 10.614], [7.248, 10.447, 18.627], [7.506, 3.908, 5.437], [1.781, 8.474, 10.744], [5.748, 9.667, 10.055], [3.308, 9.922, 7.655], [8.49, 1.946, 13.173], [5.055, 7.336, 6.492], [0.618, 9.516, 10.271], [9.05, 7.507, 9.621], [6.262, 5.905, 10.186], [0.237, 3.14, 12.546], [9.572, 9.022, 9.944], [1.554, 4.052, 12.195], [1.452, 8.335, 6.751], [1.031, 9.946, 8.751], [3.139, 7.768, 10.196], [5.214, 1.842, 13.096], [5.306, 8.948, 6.269], [1.208, 5.538, 12.763], [8.231, 6.007, 15.721], [5.923, 6.235, 5.627], [10.247, 4.506, 8.937], [1.723, 9.815, 7.33], [6.281, 4.722, 6.198], [6.855, 5.044, 7.688], [4.933, 3.802, 6.27], [8.547, 2.899, 7.606], [9.44, 5.187, 6.533], [0.447, 2.175, 8.2], [0.943, 2.064, 6.63], [4.836, 10.209, 7.227], [2.852, 9.765, 13.696], [9.34, 3.329, 13.396], [8.904, 0.333, 15.459], [0.689, 7.621, 17.578], [0.736, 6.301, 24.5], [0.73, 8.742, 24.561], [9.485, 2.354, 24.138], [2.481, 6.35, 22.541], [4.231, 6.3, 24.498], [2.482, 1.102, 22.557], [2.481, 7.596, 24.13], [9.601, 4.722, 16.647], [1.43, 8.568, 16.014], [9.482, 9.075, 22.748], [2.301, 6.776, 18.556], [5.984, 2.354, 24.139], [4.41, 0.205, 20.813], [6.331, 0.945, 20.235], [0.386, 7.768, 20.478], [2.381, 7.098, 20.632], [5.979, 6.354, 22.54], [3.372, 5.361, 20.3], [0.734, 4.937, 23.023], [2.482, 3.82, 22.741], [7.733, 8.743, 24.563], [0.733, 3.499, 24.557], [5.874, 5.828, 19.746], [9.482, 7.598, 24.131], [7.709, 10.136, 21.0], [5.63, 2.452, 18.81], [7.986, 5.024, 20.878], [9.892, 3.436, 14.983], [3.112, 1.522, 16.853], [9.553, 6.152, 20.358], [4.232, 10.189, 23.039], [8.19, 7.712, 20.328], [9.485, 6.35, 22.544], [4.669, 2.706, 17.032], [7.734, 10.19, 23.041], [5.984, 3.825, 22.744], [7.734, 1.057, 24.516], [2.483, 2.352, 24.139], [0.732, 10.189, 23.04], [9.486, 3.82, 22.739], [7.736, 4.937, 23.02], [0.736, 1.055, 24.516], [4.231, 8.741, 24.559], [9.484, 9.347, 20.127], [4.234, 1.055, 24.514], [7.3, 8.275, 16.844], [6.05, 5.83, 17.158], [8.304, 3.976, 17.987], [2.262, 2.233, 19.589], [5.984, 9.079, 22.751], [7.736, 3.499, 24.554], [5.983, 1.106, 22.557], [5.982, 7.597, 24.13], [10.078, 5.952, 18.388], [1.266, 6.867, 14.239], [3.535, 3.684, 15.554], [4.232, 4.936, 23.022], [2.482, 9.075, 22.748], [0.504, 6.17, 15.999], [9.483, 1.101, 22.558], [1.745, 8.659, 13.347], [7.731, 6.302, 24.494], [0.632, 10.341, 20.904], [2.47, 0.44, 20.265], [0.75, 5.128, 20.864], [2.419, 9.637, 18.796], [4.232, 3.498, 24.555], [6.996, 3.973, 19.408], [4.442, 6.281, 18.32], [6.126, 7.561, 20.663], [5.703, 5.541, 12.641], [7.993, 6.609, 12.834], [3.195, 9.828, 16.795], [8.101, 9.868, 13.183], [0.868, 3.632, 17.149], [0.17, 10.437, 11.556], [4.832, 3.853, 13.828], [5.481, 10.256, 16.758], [5.96, 7.157, 14.888], [4.016, 9.051, 14.638], [1.895, 4.181, 19.073], [8.419, 0.437, 11.12], [3.9, 4.412, 17.925], [2.054, 0.416, 14.543], [8.471, 4.618, 13.1], [4.146, 7.888, 20.843], [9.849, 7.679, 13.828], [10.123, 9.769, 13.916], [1.758, 2.66, 15.296], [9.93, 8.996, 18.272], [7.135, 0.84, 14.684], [7.443, 2.482, 20.577]]}, "structure_after_r2SCAN": {"cell_angstrom": [10.5, 10.5, 30.0], "elements": "O Si O Si O O Si Si O Si O Si O O O O Si O O O O Si Si O O O Si O O O O O Si O O O O Si O O O O Si O O Si Si Si O O O Si O O Si O O O O O O Si Si O O O O O Si Si Si Si O Hf O O Hf O O O Hf Hf O O O Hf O Hf O Hf O O Hf O O O O Hf O O O O O Hf Hf O O Hf Hf O O Hf Hf O Hf O O Hf O O O O O O O O Hf O Hf O Hf O O O O O O Hf O O O Hf Hf Hf O Y Y O O O Y O O O Ce Y O O O O O Ce Ce O Ce O", "tags": "0011100001111100010101111001100101010111011010111111001101100000000000111122222221121211112122221211111121212222222221211112222111221212111121111111111111111111111111", "positions_angstrom": [[10.264, 2.8, 5.715], [2.263, 7.018, 7.259], [6.236, 2.512, 15.475], [6.699, 9.136, 17.605], [3.788, 6.532, 11.103], [3.798, 2.827, 8.504], [10.419, 5.594, 7.754], [8.931, 3.667, 6.223], [3.517, 6.931, 6.256], [7.165, 6.619, 16.102], [4.352, 7.457, 16.625], [3.456, 3.118, 10.075], [4.615, 4.012, 10.818], [4.394, 8.81, 10.136], [2.628, 7.058, 8.839], [5.298, 7.05, 8.08], [6.586, 6.3, 8.672], [5.987, 8.096, 18.691], [7.691, 7.498, 8.737], [8.95, 6.677, 10.979], [1.378, 5.684, 7.076], [4.564, 7.331, 15.019], [4.541, 1.0, 11.848], [9.057, 2.2, 10.038], [3.495, 1.709, 10.852], [4.754, 1.205, 6.562], [3.985, 2.627, 6.9], [7.13, 9.074, 10.631], [3.506, 6.327, 14.362], [5.816, 10.239, 8.533], [1.142, 0.468, 6.345], [3.712, 10.219, 12.371], [9.658, 3.0, 8.785], [5.787, 0.543, 10.936], [2.437, 2.69, 6.351], [2.751, 3.315, 13.178], [10.167, 6.987, 8.531], [5.074, 5.539, 11.171], [2.077, 3.832, 10.602], [7.419, 10.266, 18.489], [7.506, 3.908, 5.437], [1.826, 8.462, 10.738], [5.787, 9.636, 10.033], [3.308, 9.922, 7.655], [8.569, 1.788, 13.118], [5.055, 7.336, 6.492], [0.658, 9.488, 10.264], [9.052, 7.497, 9.622], [6.273, 5.869, 10.17], [0.293, 3.002, 12.438], [9.608, 8.998, 9.971], [1.599, 3.935, 12.173], [1.452, 8.335, 6.751], [1.031, 9.946, 8.751], [3.178, 7.744, 10.187], [5.228, 1.743, 13.099], [5.306, 8.948, 6.269], [1.275, 5.413, 12.756], [8.448, 5.811, 15.579], [5.923, 6.235, 5.627], [10.247, 4.506, 8.937], [1.723, 9.815, 7.33], [6.281, 4.722, 6.198], [6.855, 5.044, 7.688], [4.933, 3.802, 6.27], [8.547, 2.899, 7.606], [9.44, 5.187, 6.533], [0.447, 2.175, 8.2], [0.943, 2.064, 6.63], [4.836, 10.209, 7.227], [2.996, 9.62, 13.648], [9.431, 3.165, 13.329], [9.068, 0.189, 15.371], [0.957, 7.405, 17.516], [1.142, 6.09, 24.406], [1.136, 8.532, 24.468], [9.891, 2.144, 24.045], [2.887, 6.139, 22.448], [4.637, 6.089, 24.405], [2.888, 0.891, 22.464], [2.887, 7.385, 24.037], [9.814, 4.541, 16.533], [1.704, 8.346, 15.97], [9.888, 8.864, 22.655], [2.588, 6.61, 18.481], [6.39, 2.144, 24.045], [4.795, -0.008, 20.739], [6.693, 0.743, 20.136], [0.738, 7.56, 20.423], [2.727, 6.917, 20.562], [6.385, 6.143, 22.447], [3.696, 5.19, 20.178], [1.14, 4.726, 22.93], [2.888, 3.609, 22.648], [8.139, 8.532, 24.47], [1.139, 3.288, 24.464], [6.2, 5.605, 19.645], [9.888, 7.387, 24.038], [8.121, 9.977, 20.885], [5.898, 2.302, 18.746], [8.338, 4.817, 20.786], [10.046, 3.262, 14.893], [3.398, 1.387, 16.795], [9.894, 5.946, 20.292], [4.638, 9.978, 22.946], [8.547, 7.519, 20.284], [9.891, 6.139, 22.451], [4.912, 2.61, 16.975], [8.14, 9.98, 22.948], [6.39, 3.614, 22.65], [8.14, 0.846, 24.423], [2.889, 2.141, 24.046], [1.138, 9.978, 22.946], [9.892, 3.61, 22.646], [8.142, 4.726, 22.927], [1.142, 0.844, 24.422], [4.637, 8.53, 24.466], [9.891, 9.149, 20.114], [4.64, 0.844, 24.421], [7.602, 8.069, 16.724], [6.282, 5.648, 17.031], [8.541, 3.774, 17.851], [2.644, 2.089, 19.521], [6.39, 8.868, 22.658], [8.142, 3.288, 24.46], [6.389, 0.895, 22.464], [6.388, 7.386, 24.037], [10.358, 5.728, 18.32], [1.426, 6.759, 14.197], [3.726, 3.554, 15.509], [4.638, 4.725, 22.929], [2.888, 8.864, 22.655], [0.718, 5.982, 15.934], [9.889, 0.89, 22.465], [1.862, 8.546, 13.307], [8.137, 6.091, 24.401], [1.061, 10.138, 20.826], [2.871, 0.29, 20.19], [1.116, 4.932, 20.773], [2.818, 9.504, 18.718], [4.638, 3.287, 24.462], [7.302, 3.764, 19.326], [4.738, 6.173, 18.243], [6.5, 7.316, 20.56], [5.773, 5.493, 12.618], [8.094, 6.449, 12.854], [3.443, 9.678, 16.686], [8.15, 9.726, 13.165], [1.087, 3.429, 17.041], [0.227, 10.401, 11.566], [4.928, 3.776, 13.74], [5.749, 9.981, 16.57], [6.181, 7.014, 14.786], [4.212, 8.88, 14.501], [2.201, 4.024, 18.975], [8.444, 0.406, 11.075], [4.146, 4.289, 17.846], [2.276, 0.253, 14.583], [8.544, 4.441, 13.038], [4.517, 7.667, 20.705], [9.997, 7.556, 13.817], [10.197, 9.649, 13.811], [1.967, 2.481, 15.264], [10.259, 8.819, 18.247], [7.231, 0.67, 14.641], [7.831, 2.272, 20.436]]}, "run_times": ["melt and quench of 2 cells with the learned potential PET-MAD, 64 runs (166 atoms): 2,122 to 6,489 s each on 4 vCPUs (AMD EPYC, Intel Xeon).", "r²SCAN relaxation, 128 runs (166 atoms): 437 to 18,633 s each on 16 vCPUs (AMD EPYC, Intel Xeon).", "HSE06 single point, 4 runs (166 atoms): 492 to 839 s each on 16 vCPUs (AMD EPYC)."]}